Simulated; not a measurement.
{"formula": "MgHfIrGa", "space_group": "F-43m", "property": "relaxed structure and formation energy", "method": {"name": "r²SCAN", "program": "dft", "known_error": "On alloys and other crystals with few anions or none in our tests, it missed measured formation enthalpies by 0.05 eV per atom and volumes by 1.5% on average. Its competing phases and elements may have used any of our builds. Put on one zero, their energies agreed within 0.13 meV per atom in nine of ten, but about one magnetic run in fifty ended in another state."}, "notes": ["A learned potential took the relaxation's first steps, and DFT finished it. No distortion of lower symmetry was looked for, except any that an order of spins or orbitals brings, so the crystal may be unstable against one.", "The values with spin–orbit coupling rest on a further run, with no atom moved. All the others leave it out.", "The hull is built from a list of measured and predicted phases of these elements, in the same method. Most of those were relaxed by a learned potential and then loosely by DFT, which in a few left the potential's cell as it was.", "In our tests the cohesive energies of 22 transition metals missed by 0.4 eV per atom on average, and a compound carries its elements' errors in proportion.", "The states at the Fermi level are averaged over about 0.1 eV.", "Our list of phases has no other structure of this formula, so none was compared."], "structure": {"cell": {"a": 6.439}, "sites": [["Mg", "4a", 0, 0, 0], ["Hf", "4b", 0.5, 0.5, 0.5], ["Ir", "4c", 0.25, 0.25, 0.25], ["Ga", "4d", 0.75, 0.75, 0.75]], "relaxed_in": "r²SCAN", "before_relaxation": {"source": "a calculated one from the Open Quantum Materials Database", "space_group": "F-43m", "cell": {"a": 6.477}, "sites": [["Mg", "4a", 0, 0, 0], ["Hf", "4b", 0.5, 0.5, 0.5], ["Ir", "4c", 0.25, 0.25, 0.25], ["Ga", "4d", 0.75, 0.75, 0.75]]}}, "values": {"formation_energy_eV_per_atom": -0.589, "energy_above_hull_meV_per_atom": 108, "cohesive_energy_eV_per_atom": 5.1, "band_gap_eV": 0.0, "states_at_fermi_level_per_eV_per_atom": 0.42, "unenhanced_sommerfeld_coefficient_mJ_per_K2_per_mol_of_atoms": 0.99, "density_g_per_cm3": 11.56, "volume_Å3_per_atom": 16.68, "magnetic_order": "none", "formation_energy_with_spin_orbit_eV_per_atom": -0.584, "band_gap_with_spin_orbit_eV": 0.0, "states_at_fermi_level_with_spin_orbit_per_eV_per_atom": 0.39, "dimensions_of_bonding": 3, "is_polar": false, "nearest_neighbours_Å": {"Hf–Ir": 2.79, "Mg–Ga": 2.79, "Mg–Ir": 2.79}, "neighbours": {"Mg": "4 Ir at 2.79 Å, 4 Ga at 2.79 Å and 6 Hf at 3.22 Å", "Hf": "4 Ir at 2.79 Å, 4 Ga at 2.79 Å and 6 Mg at 3.22 Å", "Ir": "4 Mg at 2.79 Å, 4 Hf at 2.79 Å and 6 Ga at 3.22 Å", "Ga": "4 Mg at 2.79 Å, 4 Hf at 2.79 Å and 6 Ir at 3.22 Å"}, "lowest_mixture_of_other_formulas": [{"formula": "HfIrGa", "space_group": "P-62m", "share_of_atoms": 0.631, "formation_energy_eV_per_atom": -0.924, "structure_is_by_analogy": true}, {"formula": "Mg44Ir7", "space_group": "F-43m", "share_of_atoms": 0.29, "formation_energy_eV_per_atom": -0.228, "structure_is_from": "the Materials Project"}, {"formula": "HfGa", "space_group": "I4_1/amd", "share_of_atoms": 0.08, "formation_energy_eV_per_atom": -0.604, "structure_is_by_analogy": true}], "energy_above_that_mixture_meV_per_atom": 108}, "notes_on_the_results": {"notes": ["The formation energy is relative to hcp Mg, hcp Hf, fcc Ir and α-Ga.", "The HfGa in the mixture lies 29 meV per atom below a measured form, which is in space group Pbcm (COD 1522450).", "No lower state came from starting with parallel or opposed spins."]}, "run_times": {"relaxation_and_ground_state": ["The learned potential PET-MAD, first guess at the structure, which DFT may not use (4 atoms): 12 s on 4 vCPUs (Intel Xeon).", "r²SCAN single point, 7 runs: from 5 s (4 atoms, 8×8×8 k-mesh, light settings) to 16 s (8 atoms, 256 k-points, spin-polarised, light settings) on 4 vCPUs, summing to 71 s.", "r²SCAN relaxation, 2 runs (4 atoms, 4 steps): 9 s (8×8×8 k-mesh) and 26 s (15×15×15 k-mesh) on 4 vCPUs.", "r²SCAN single point with band energies (4 atoms, 9×9×9 k-mesh, bands at 132 k-points): 10 s on 4 vCPUs (Intel Xeon).", "r²SCAN single point with density of states (4 atoms, 13×13×13 k-mesh): 15 s on 4 vCPUs (Intel Xeon).", "r²SCAN+SOC single point with density of states (4 atoms, 13×13×13 k-mesh): 11 s on 16 vCPUs (AMD EPYC).", "Together these used 12 vCPU-minutes."]}}